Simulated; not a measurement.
{"formula": "Zr2NbPd", "space_group": "P4/mmm", "property": "surface energy and work function", "of": {"face": "(0 0 1)", "termination": "half a plane of Pd, with Zr at 1.69 Å beneath it as cut"}, "method": {"name": "r²SCAN on a slab", "program": "dft", "known_error": "In our r²SCAN tests, work functions were 0.2 eV too low on average and up to 0.7 (37 faces of 16 crystals), and five elements' mean surface energies within 21% of measurement; compounds' are untested."}, "notes": ["The surface stress is rough: in our test on one face of a metal, it went from 0.8 to 1.9 N/m with the mesh and the thickness.", "The cut leaves half of one plane on each side, and a face that ends in a whole plane can have very different values.", "The cut breaks 35.2 Zr–Pd (2.92 Å), 8.8 Nb–Pd (3.40 Å), 8.8 Pd–Pd (3.37 Å) and 8.8 Zr–Zr (3.38 Å) bonds per nm², for the two new faces together.", "The slab is bare and stoichiometric. A learned potential (PET-OMat) chose its cut and starting positions, from which r²SCAN relaxed it. A reconstruction may have been missed, and no other thickness was tried."], "values": {"surface_energy_J_per_m2": 1.64, "work_function_eV": 4.07, "tensile_surface_stress_averaged_over_directions_N_per_m": 0.9, "outer_atoms_move_out_from_slab_middle_A": {"Pd": -0.25}}, "structure": {"cell": {"a": 3.371, "c": 6.804}, "sites": [["Zr", "2g", 0, 0, 0.2515], ["Nb", "1c", 0.5, 0.5, 0], ["Pd", "1d", 0.5, 0.5, 0.5]], "relaxed_in": "r²SCAN", "starting_structure": "a calculated one from the Alexandria database", "slab": {"atoms": 16, "thickness_A": 13.6, "surface_cell": {"a": 3.37, "b": 6.74, "gamma": 90.0}}}, "ground_state": {"method": "r²SCAN", "program": "dft", "energy_above_hull_meV_per_atom": 40, "magnetic_order": "none"}, "notes_on_the_results": {"notes": ["Another cut of this face gives 1.65 J/m², as the mean of its two sides."]}, "run_times": {"this_property": ["The learned potential PET-OMat, first guess at the structure, which DFT may not use (4 atoms): 11 s on 4 vCPUs (AMD EPYC).", "The learned potential PET-OMat, screening and relaxations of candidate slabs, 3 runs (at most 112 atoms): from 26 s (1 face) to 1.8 min (14 faces) on 16 vCPUs (AMD EPYC), summing to 2.7 min.", "r²SCAN relaxation in a fixed cell (8 atoms, 121 k-points, cell with vacuum, 4 steps): 38 s on 4 vCPUs (Intel Xeon).", "r²SCAN relaxation in a fixed cell, 5 runs (cell with vacuum): from 30 s (20 atoms, 55 k-points, 4 steps) to 2.2 min (40 atoms, 33 k-points, 5 steps) on 16 vCPUs, summing to 6.2 min.", "r²SCAN single point, 6 runs: from 18 s (4 atoms, 2,890 k-points) to 94 s (8 atoms, 1,496 k-points) on 4 vCPUs (Intel Xeon), summing to 5.4 min.", "r²SCAN single point, 6 runs: from 17 s (8 atoms, 1,530 k-points) to 2.2 min (20 atoms, 136 k-points, cell with vacuum) on 16 vCPUs (Intel Xeon), summing to 7.3 min.", "Together these used 4.7 vCPU-hours.", "These runs were for 6 cuts of its faces together."]}}